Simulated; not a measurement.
{"formula": "CaSb2O6", "space_group": "P-31m", "property": "point defect", "of": {"defect": "Ca on Sb's site"}, "method": {"name": "HSE06 supercell at one k-point, with the atoms held where r²SCAN left them after a search in PBEsol, and corrected for its size", "program": "VASP 6.6.1, with our DFT code for the band gap and the permittivities, and pydefect 0.10.1 for the correction", "known_error": "This sort of defect wasn't checked systematically, but donors' levels deeper than 0.1 eV were 0.3 eV from measured ones on average, and anion vacancies' 0.5 eV; it binds localised holes less deeply than our study in r²SCAN, by up to 2 eV in the widest gaps."}, "notes": ["Charges from +3 to −3 were calculated, in a supercell of 72 atoms whose images lie 10.1 Å apart. There, at one mean-value k-point, away from Γ, VASP relaxed 30 defect structures with PBEsol, and then, with r²SCAN, the best at each charge that the defect held. A relaxation stops, often at its first step in the second functional, once it is predicted to gain under 4 meV more in the first or 8 meV in the second, and that gain is counted. One that runs out of steps may have up to 50 meV left. The size correction (after Kumagai and Oba) uses a static permittivity of 7.1 to 9.8 by axis.", "VASP then ran HSE06 on six of the defect's structures and on the perfect cell, with the atoms held. Those are the states that were stable in r²SCAN or might become so, and the hybrid hasn't tested any other charge. The valence-band top is the perfect cell's highest level, moved by r²SCAN's step from its k-point to the true top, and the gap of 4.8 eV is HSE06's by our DFT code. These values leave out spin–orbit coupling, which hardly changes the ground state's gap.", "Each charge's spin was chosen at a k-point that splits degenerate levels, and in PBEsol unless another came close there, so a higher one may be the true one. Only the nearest neighbours are listed, so longer bonds may be left out.", "The remaining notes are on the crystal's structure and ground state.", "The gap in r²SCAN is typically 20 to 30% too narrow, by our tests."], "caution": "Some of these results are doubtful; see the notes after them.", "structure": {"cell": {"a": 5.257, "c": 5.032}, "sites": [["Ca", "1a", 0, 0, 0], ["Sb", "2d", "1/3", "2/3", 0.5], ["O", "6k", 0.3682, 0, 0.2832]], "relaxed_in": "r²SCAN", "starting_structure": "a measured one from the Crystallography Open Database"}, "values": {"host_band_gap_eV": 4.78, "stable_charges": null, "transition_levels": [{"charges": "+3/+1", "above_valence_band_eV": null, "below_conduction_band_eV": null}, {"charges": "+1/0", "above_valence_band_eV": null, "below_conduction_band_eV": null}, {"charges": "0/-2", "above_valence_band_eV": null, "below_conduction_band_eV": null}, {"charges": "-2/-3", "above_valence_band_eV": 2.82, "below_conduction_band_eV": 1.96}]}, "ground_state": {"method": "r²SCAN", "program": "our DFT code", "energy_above_hull_meV_per_atom": 0, "magnetic_order": "none"}, "notes_on_the_results": {"notes": ["The study in r²SCAN has these doubts. At a charge of +3, but for the move of the valence-band top to HSE06's, holes are bound hardly more deeply than in the perfect crystal, if at all, and may lie on the host. So that charge isn't counted. At a charge of +1, but for the move of the valence-band top to HSE06's, holes are bound hardly more deeply than in the perfect crystal, if at all, and may lie on the host. So that charge isn't counted. By this method a hole also traps itself in the perfect crystal, by 0.76 eV, so no more than the rest of its depth binds it to the defect. Whether a charge more positive than −1 is stable isn't known, since that turns on an energy that this method can't give. The hybrid ran only on its structures, so a level beside a charge of +3 and +1 isn't settled here either.", "As the Fermi level rises through the gap, the defect's charge seems to go from +3 to +1, then 0, then −2, then −3. (+3/+1) isn't settled: at a charge of +2, a further electron may well be held like the one before it, but this method can't show by how much. Whatever that state's energy, the charges +3 and +1 cross 0.39 eV above the valence-band top and 4.39 eV below the conduction-band bottom. The charge of +1 may not be stable at all, since the state at a charge of +2 may lie lower. (+1/0) isn't settled, and came out 1.45 eV above the valence-band top and 3.33 eV below the conduction-band bottom. (0/−2) isn't settled: at a charge of −1, a further hole may well be held like the one before it, but this method can't show by how much. Whatever that state's energy, the charges 0 and −2 cross 1.72 eV above the valence-band top and 3.06 eV below the conduction-band bottom. The charge of 0 may not be stable at all, since the state at a charge of −1 may lie lower. (−2/−3) lies 2.82 eV above the valence-band top and 1.96 eV below the conduction-band bottom.", "Counting from the valence-band top, the study from r²SCAN's energies, in the same gap, has (+3/+1) unsettled at 0.39 eV; (+1/0) at 1.18 eV; (0/−2) unsettled at 1.83 eV; (−2/−3) at 3.32 eV. That study's energy at a charge of −2 isn't plain r²SCAN's, whose self-interaction tends to spread a carrier. The trapped hole's energy is taken from its orbital, as calculated in the same structure without that carrier. Not all of that study's levels are settled.", "At a charge of −3, it has 6 O at 2.25 Å, where Sb had 6 O at 1.99 Å. At a charge of −2, with one unpaired electron and 81% of the atoms' spin on one O, it has 6 O at 2.20 to 2.33 Å, where Sb had 6 O at 1.99 Å. At a charge of 0, with three unpaired electrons and 90% of the atoms' spin on six O, it has 6 O at 2.23 Å, where Sb had 6 O at 1.99 Å. At a charge of +1, with four unpaired electrons and 74% of the atoms' spin on four O, it has 6 O at 2.19 to 2.30 Å, where Sb had 6 O at 1.99 Å. At a charge of +3, with six unpaired electrons and 83% of the atoms' spin on six O, it has 6 O at 2.27 to 2.30 Å, where Sb had 6 O at 1.99 Å.", "At a charge of +1, HSE06 leaves a force of 1.2 eV/Å, net of any in the perfect cell, on an atom, so that state might gain up to some tenths of an eV by relaxing. With self-interaction taken out, the study in r²SCAN traps a hole 3.32 eV from the valence-band top, at a charge of −2. Methods can differ by half an eV or more on such a carrier, even on one structure.", "HSE06 often makes so wide a gap too narrow, by a few tenths of an eV or, in the widest, by over 2 eV, so levels may lie further from one edge or both than is given, and one just inside the true gap may be missed."]}, "run_times": {"this_property": ["Our DFT code, r²SCAN single point (9 atoms, 96 k-points): 4 s on 4 vCPUs (AMD EPYC).", "Our DFT code, HSE06 single point with band energies (9 atoms, 4×4×4 k-mesh, bands at 2 k-points): 21 s on 16 vCPUs (AMD EPYC).", "Our DFT code, r²SCAN single point with band energies (9 atoms, 150 k-points, bands at 4 k-points): 7 s on 4 vCPUs (AMD EPYC).", "Our DFT code, r²SCAN DFPT Γ-point phonons, permittivity and Born charges with their ground state (9 atoms, 96 k-points, further k-points of its own for the field's response): 13 s on 16 vCPUs (AMD EPYC).", "pydefect, finite-size charge corrections, 45 runs: 2 to 4 s each on 4 vCPUs, summing to 1.7 min.", "Its runs, timed or not, include those on the perfect crystal, and the semilocal search for the defect's structures."]}}